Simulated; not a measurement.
{"formula": "CsSnI3", "space_group": "Pnma", "property": "the gap and the moments in a hybrid functional", "method": {"name": "a hybrid functional, starting from the crystal as relaxed in r²SCAN+rVV10", "program": "dft", "settings": {"hybrid": "r2SCAN0"}, "run_in": "r²SCAN0", "as_run": ["The DFT code calculated the crystal as relaxed in r²SCAN+rVV10, with no atom moved, in r²SCAN0, which has 25% exact exchange at every range, with the rest of exchange and correlation from r²SCAN."], "in_general": "Bands and any moments are made self-consistent in the hybrid from the ground state's magnetic order, with atoms held and without spin–orbit coupling. The less a crystal screens, the more exact exchange it needs. In our tests against 125 nonmagnetic solids' measured gaps, HSE06 was mostly nearer where PBE0 gave under 5 eV, which averaged 0.5 too wide. PBE0 was nearer above. Beyond 6.5 eV both fell short. The DFT code gives the levels and the moments, and our own scripts find the band edges among them.", "caveats": ["Spin–orbit coupling, which is left out, may narrow this gap. In our tests on 207 iodides, pooled over methods from PBE and r²SCAN to hybrids and G₀W₀, it took 0.2 eV off the gap in the median, and up to 0.5.", "Two forms have this group. This is the yellow one, and the black perovskite is calculated apart."]}, "notes": ["The DFT code calculated the crystal as relaxed in r²SCAN+rVV10, with no atom moved, in r²SCAN0, which has 25% exact exchange at every range, with the rest of exchange and correlation from r²SCAN."], "values": {"band_gap_by_r²SCAN0_in_eV": 3.51}, "structure": {"cell": {"a": 10.393, "b": 4.711, "c": 17.707}, "sites": [["Cs", "4c", 0.0856, 0.25, 0.1694], ["Sn", "4c", 0.3442, 0.25, 0.9383], ["I", "4c", 0.204, 0.25, 0.791], ["I", "4c", 0.3349, 0.25, 0.4993], ["I", "4c", 0.4678, 0.25, 0.1183]], "relaxed_in": "r²SCAN+rVV10", "starting_structure": "a measured one from the Crystallography Open Database"}, "notes_on_the_results": {"notes": ["Band gap (r²SCAN0): 3.51 eV, indirect, from a point near k = (0, 0.17, 0) to a point near k = (0.46, 0, 0). The least direct gap is 3.58 eV, at a point near k = (0.34, 0, 0). Spin–orbit coupling, which is left out, may narrow this gap. In our tests on 207 iodides, pooled over methods from PBE and r²SCAN to hybrids and G₀W₀, it took 0.2 eV off the gap in the median, and up to 0.5. r²SCAN+rVV10's own gap is 2.30 eV, and its least direct gap is 2.37 eV. Here k is in the reciprocal axes of the conventional cell."]}, "run_times": {"this_calculation": ["r²SCAN0 single point with band energies (20 atoms, 10 k-points, bands at 10 k-points): 44 s on 32 vCPUs (AMD EPYC)."]}}